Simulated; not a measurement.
{"formula": "Ga4SnSe7", "space_group": "Pc", "property": "an insulator's optical gap, which is its quasiparticle gap less the exciton's binding", "method": {"name": "G₀W₀ with the Wannier–Mott model, starting from the crystal as relaxed in r²SCAN+rVV10", "program": "dft", "as_run": ["Optical gap by G₀W₀, with the Wannier–Mott model in place of the Bethe–Salpeter equation, in the DFT code, from r²SCAN's states on its structure from r²SCAN+rVV10. Spin–orbit coupling, phonons and the ions' screening are left out."], "by_quantity": ["optical gap: G₀W₀ and the Wannier–Mott model, for the lowest exciton, which may be dark or indirect; estimated for the indirect exciton, with the direct one at 3.00 eV, and with the binding by the Wannier–Mott model"], "in_general": "The lowest singlet exciton's binding energy is taken off G₀W₀'s gap from r²SCAN, which copper can make 1 eV too low. Spin–orbit coupling, phonons and the ions' screening are left out. The result missed 45 measured optical gaps above 3 eV by 0.4 eV on average, against HSE06's 0.8. It was 0.3 eV too high in d⁰ and f⁰ oxides under 5 eV, probably partly because our basis is incomplete, and averaged 0.3 too low above 5 eV. The DFT code calculates the quasiparticle levels and solves the equation. Our own scripts extrapolate both in k-points and basis, subtract the binding from the gap, and solve the Wannier–Mott model for an exciton that is too wide.", "caveats": ["No parameter was fitted to measurement, but r²SCAN is G₀W₀'s usual start here because it came nearest to measured gaps in tests, which may have included this crystal."]}, "notes": ["Optical gap by G₀W₀, with the Wannier–Mott model in place of the Bethe–Salpeter equation, in the DFT code, from r²SCAN's states on its structure from r²SCAN+rVV10. Spin–orbit coupling, phonons and the ions' screening are left out."], "caution": "Some of these results are doubtful; see the notes after them.", "structure": {"cell": {"a": 7.592, "b": 6.676, "c": 13.044, "beta": 106.78}, "sites": [["Ga", "2a", 0, 0.0614, 0], ["Ga", "2a", 0.2489, 0.4238, 0.5076], ["Ga", "2a", 0.3726, 0.2476, 0.2429], ["Ga", "2a", 0.5031, 0.073, 0.0028], ["Sn", "2a", 0.847, 0.3685, 0.1936], ["Se", "2a", 0.0909, 0.0583, 0.194], ["Se", "2a", 0.2115, 0.2444, 0.9232], ["Se", "2a", 0.3727, 0.413, 0.695], ["Se", "2a", 0.487, 0.2683, 0.4393], ["Se", "2a", 0.6096, 0.0537, 0.1965], ["Se", "2a", 0.7293, 0.2676, 0.9535], ["Se", "2a", 0.9539, 0.2745, 0.4344]], "relaxed_in": "r²SCAN+rVV10", "starting_structure": "a measured one from the Crystallography Open Database"}, "values": {"optical_gap_by_G₀W₀_and_the_Wannier–Mott_model_in_eV": "2.93 (estimated for the indirect exciton, with the direct one at 3.00 eV, and with the binding by the Wannier–Mott model)", "energy_of_the_lowest_direct_exciton_by_G₀W₀_and_the_Wannier–Mott_model_in_eV": 3, "excess_of_the_least_direct_gap_over_the_band_gap_by_G₀W₀_before_the_exciton_in_eV": 0.08, "binding_energy_of_the_exciton_that_the_optical_gap_counts_in_eV": "0.07 (by the Wannier–Mott model)", "band_gap_by_G₀W₀_before_the_exciton_in_eV": 3.0, "is_found_to_have_a_dark_or_weak_lowest_exciton_with_no_bright_line_within_0.4_eV_(counted_as_no_if_its_brightness_isn't_calculated)": false}, "notes_on_the_results": {"notes": ["Band gap by G₀W₀: 3.00 eV, indirect, from the zone-boundary point k = (0.5, 0, 0) to Γ. The least direct gap is 3.07 eV, at Γ. Here k is in the reciprocal axes of the conventional cell.", "The bands' curvature at r²SCAN's least direct gap suggests, by its mean over directions, an exciton with a radius of 18 Å, too wide for the equation's k-meshes, so the equation wasn't tried. The Wannier–Mott model stands in, with r²SCAN's masses and an electronic permittivity of 6.81 by perturbation theory. It gives a binding energy of 0.07 eV. The model is solved variationally, with a hydrogen-like orbit that has its own radius along each axis, since a mean over directions would bind this exciton too weakly. The exciton's brightness isn't calculated.", "Optical gap: 2.93 eV, with a numerical error of about 0.07 eV. That is an estimate of the indirect exciton's energy. Only the direct exciton is calculated, which lies at 3.00 eV, and the indirect one is taken to be bound as strongly. Light makes an indirect exciton only with a phonon, so absorption begins weakly.", "Spin–orbit coupling narrows r²SCAN's gap by 0.02 eV, which isn't included."], "on_the_method": {"caveats": ["The bands' curvature at r²SCAN's least direct gap suggests, by its mean over directions, an exciton with a radius of 18 Å, too wide for the equation's k-meshes, so the equation wasn't tried. The Wannier–Mott model stands in, with r²SCAN's masses and an electronic permittivity of 6.81 by perturbation theory. It gives a binding energy of 0.07 eV.", "Optical gap: 2.93 eV, with a numerical error of about 0.07 eV. That is an estimate of the indirect exciton's energy."], "uncertainty_of_the_calculation": {"optical gap": "0.07 eV"}}}, "run_times": {"this_calculation": ["G₀W₀@r²SCAN quasiparticle energies with their ground state, 2 runs (24 atoms): 43 s (4 k-points, 1,615 bands, 100 eV screening cutoff) and 50 s (2 k-points, 1,764 bands, 105 eV screening cutoff) on 16 vCPUs.", "G₀W₀@r²SCAN quasiparticle energies with their ground state, 3 runs (24 atoms): from 1.7 min (12 k-points, 1,615 bands, 100 eV screening cutoff) to 5.7 min (2 k-points, 6,243 bands, 260 eV screening cutoff) on 60 vCPUs, summing to 10 min.", "G₀W₀@r²SCAN quasiparticle energies with their ground state (24 atoms, 2 k-points, 1,615 bands, 100 eV screening cutoff): 38 s on 4 vCPUs (AMD EPYC).", "r²SCAN+rVV10 single point with band energies (24 atoms, 18 k-points, bands at 5 k-points): 11 s on 16 vCPUs (AMD EPYC).", "r²SCAN single point (24 atoms, 18 k-points): 22 s on 4 vCPUs (AMD EPYC).", "r²SCAN single point (24 atoms, 72 k-points): 27 s on 16 vCPUs (AMD EPYC).", "r²SCAN single point with band energies, 3 runs (24 atoms): from 24 s (18 k-points, bands at 21 k-points) to 47 s (72 k-points, bands at 53 k-points) on 16 vCPUs (AMD EPYC), summing to 1.8 min.", "r²SCAN single point with band energies (24 atoms, 18 k-points, bands at 1 k-point): 20 s on 4 vCPUs (AMD EPYC).", "r²SCAN DFPT permittivity and Born charges with their ground state (24 atoms, 36 k-points, 192-point k-mesh for the field's response in a reduced basis): 35 min on 16 vCPUs (Intel Xeon).", "r²SCAN+SOC single point with band energies (24 atoms, 18 k-points, with a search for the band edges over many further k-points): 60 s on 16 vCPUs (AMD EPYC).", "Together these used 21 vCPU-hours."]}}